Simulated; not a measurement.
{"formula": "Li3OBr", "space_group": "Pm-3m", "property": "band gap", "method": {"name": "HSE06, without phonons or spin–orbit coupling, but for the values that name the coupling", "program": "dft"}, "structure": {"cell": {"a": 3.953}, "sites": [["Li", "3c", 0, 0.5, 0.5], ["O", "1b", 0.5, 0.5, 0.5], ["Br", "1a", 0, 0, 0]], "relaxed_in": "r²SCAN", "starting_structure": "a calculated one from the Materials Project"}, "values": {"band_gap_eV": 5.88, "gap_type": "direct", "valence_top_at": "M", "conduction_bottom_at": "M", "least_direct_gap_eV": 5.88, "band_gap_with_spin_orbit_eV": 5.86}, "ground_state": {"method": "r²SCAN", "program": "dft", "energy_above_hull_meV_per_atom": 40, "band_gap_eV": 5.17, "magnetic_order": "none"}, "notes_on_the_results": {"notes": ["The gap with spin–orbit coupling is HSE06's, less the 0.02 eV that the coupling takes from the gap in r²SCAN on this structure."], "on_the_method": {"known_error": "In our tests on crystals other than halides to which it gave 4 to 6 eV, HSE06 missed 14 measured band gaps by 0.4 eV on average, nearly always too narrow, and 28 edges of absorption by as much, either way."}}, "run_times": {"this_property": ["HSE06 single point with band energies (5 atoms, 5×5×5 k-mesh, bands at 1 k-point): 5 s on 16 vCPUs (AMD EPYC).", "r²SCAN+SOC single point with band energies (5 atoms, 128 k-points, with a search for the band edges over many further k-points): 5 s on 4 vCPUs (AMD EPYC).", "Together these used 1.7 vCPU-minutes.", "Of these, the runs added for a study of the band edges with spin–orbit coupling (methods run: r²SCAN+SOC) used 20 vCPU-seconds.", "A calculation may also rest on runs that weren't added for it."]}}